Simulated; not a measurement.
{"formula": "BiCu2GaSe4", "space_group": "I-42m", "property": "electric field gradients and quadrupole couplings", "method": {"name": "r²SCAN+rVV10", "program": "dft", "known_error": "In our tests on 74 crystals, 83 quadrupole couplings of various elements lay typically 10% from the measured ones, and within 25% four times in five, though small ones can be far off."}, "notes": ["The gradients are for atoms at rest. Vzz is the tensor's principal value of largest size. A coupling is the size of eQVzz/h, for the isotope's tabulated quadrupole moment Q (Stone, IAEA, INDC(NDS)-0833, 2021, and for Bi arXiv:2503.19488). The gradients are calculated with harder PAW data than usual, which can change the gradients at elements other than Bi by about a tenth.", "Spin–orbit coupling is left out, which can move the gradients at and beside Bi. In our tests it moved some heavy elements' by next to nothing, and Bi's in Bi₂Se₃ by over half.", "The remaining notes are on the crystal's structure and ground state.", "The ground state's two gaps alone don't show whether spin–orbit coupling has inverted the bands.", "r²SCAN+rVV10 puts Cu's and Ag's filled d levels too high, so such a compound's gap is typically 0.6 to 1.1 eV too narrow, and can close.", "With spin–orbit coupling a gap in r²SCAN+rVV10 is usually too narrow, unless the bands are inverted, so it needn't be nearer the real one than the gap without."], "caution": "Some of these results are doubtful; see the notes after them.", "values": {"sites": {"Bi": {"Vzz_1e21_V_per_m2": 12.7, "asymmetry": 0.0, "Vzz_axis": "along c", "isotope": "209Bi", "quadrupole_coupling_size_MHz": 129, "highest_NQR_line_MHz": 21.6}, "Cu": {"Vzz_1e21_V_per_m2": 0.25, "asymmetry": 0.0, "isotope": "63Cu", "quadrupole_coupling_size_MHz": 1.35, "highest_NQR_line_MHz": 0.674}, "Ga": {"Vzz_1e21_V_per_m2": -2.56, "asymmetry": 0.0, "isotope": "69Ga", "quadrupole_coupling_size_MHz": 10.6, "highest_NQR_line_MHz": 5.29}, "Se": {"Vzz_1e21_V_per_m2": -12.2, "asymmetry": 0.98}}}, "structure": {"cell": {"a": 5.908, "c": 11.109}, "sites": [["Bi", "2a", 0, 0, 0], ["Cu", "4d", 0, 0.5, 0.25], ["Ga", "2b", 0, 0, 0.5], ["Se", "8i", 0.2191, 0.2191, 0.3574]], "relaxed_in": "r²SCAN+rVV10", "starting_structure": "a calculated one from the Alexandria database"}, "ground_state": {"method": "r²SCAN+rVV10", "program": "dft", "energy_above_hull_meV_per_atom": 89, "magnetic_order": "none"}, "notes_on_the_results": {"notes": ["By Löwdin's projections, Bi's p orbital along the axis of Vzz holds 0.74 electrons, and the two across it 0.79 each on average. These counts move charge from anions to cations, so they compare only between sites with like neighbours, and to about 0.03 electron. In our tests an imbalance of under 0.2 electron followed the gradient poorly.", "Where the asymmetry is near 1, Vzz's sign and axis say little."]}, "run_times": {"this_property": ["r²SCAN+rVV10 single point with electric field gradients (8 atoms, 200 k-points, 800 eV cutoff): 1.8 min on 4 vCPUs (AMD EPYC).", "r²SCAN+rVV10 single point (8 atoms, 200 k-points): 30 s on 4 vCPUs (AMD EPYC).", "Together these used 9.1 vCPU-minutes."]}}